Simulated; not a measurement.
{"series": "dissociative adsorption, as the face changes (reaction: SiH₄(g) → SiH₃* + H*; crystal: 4H-SiC; cover of the other sites: H; site: an atom of a step's edge and a top atom bonded to it)", "what_changes": "the face", "about": "These values are gathered from the members' own records, and the series may have further members that aren't given here. A pair of members is compared in the methods that have both. The methods disagree on it if two put it in opposite orders, each by more than any stated margin, and it's otherwise too close to tell if one is within that margin. Signs are counted likewise. A percentage is null where the mean size is within the margin. Agreement between methods doesn't show that they're right.", "quantities": [{"quantity": "the barrier from the lowest earlier minimum on the surface to the saddle, in eV", "methods_and_checks": ["Plane-wave PAW DFT on slabs in the DFT code, with no zero-point terms. A learned potential proposed the structures, r²SCAN+rVV10 converged them, and any other method is a single point on those. This sort of step missed our check against measurements. Against 3 measured activation energies of hydrides' and HCl's sticking on Si(001) and Ge(001), with zero-point terms added and the lowest of our mechanisms for each, r²SCAN+rVV10 was off by 0.33 eV on average (98% of their mean size), and too low in each. On the same structures the error was 0.26 eV (77%) in HSE06-D3(BJ), 0.21 eV (62%) in rev-vdW-DF2, 0.19 eV (57%) in RPBE. An apparent activation energy of sticking is only a rough measure of the saddle's energy from the gas. RPBE has no dispersion term, so can put a state that dispersion binds, as it does a large adsorbed molecule, far too high. The methods' agreement is therefore also counted without it."], "members": [{"member": "(000-1) with bilayer steps, at an atom of a step's edge and a top atom bonded to it (bare Si and bare C)", "r²SCAN+rVV10": 0.17, "HSE06-D3(BJ)": 0.12, "rev-vdW-DF2": 0.22, "RPBE": 0.19, "ωB97M-V": 0.2}, {"member": "(0001) with bilayer steps, at an atom of a step's edge and a top atom bonded to it (bare C and bare Si)", "note": "Its reaction energy is for the product in which SiH₃ goes to the Si atom and H to the C atom, and its other values are for a path on which SiH₃ goes to the C atom and H to the Si atom.", "r²SCAN+rVV10": 0.17, "HSE06-D3(BJ)": 0.09, "rev-vdW-DF2": 0.19, "RPBE": 0.27, "ωB97M-V": 0.18}], "agreement": {"margin": 0.03, "all methods but RPBE": {"on_each_member's_sign": {"agree": 2, "disagree": 0}, "on_each_pair's_order": {"agree": 0, "disagree": 0, "too_close_to_tell": 1}}, "all methods": {"on_each_member's_sign": {"agree": 2, "disagree": 0}, "on_each_pair's_order": {"agree": 0, "disagree": 0, "too_close_to_tell": 1}}, "HSE06-D3(BJ) against r²SCAN+rVV10": {"on_each_member's_sign": {"agree": 2, "disagree": 0}, "on_each_pair's_order": {"agree": 0, "disagree": 0, "too_close_to_tell": 1}, "mean_difference": -0.065, "mean_absolute_difference_as_percent_of_the_mean_size": 38.2, "mean_absolute_difference_in_changes_between_members_as_percent_of_their_mean_size": null}, "rev-vdW-DF2 against r²SCAN+rVV10": {"on_each_member's_sign": {"agree": 2, "disagree": 0}, "on_each_pair's_order": {"agree": 0, "disagree": 0, "too_close_to_tell": 1}, "mean_difference": 0.035, "mean_absolute_difference_as_percent_of_the_mean_size": 20.6, "mean_absolute_difference_in_changes_between_members_as_percent_of_their_mean_size": null}, "ωB97M-V against r²SCAN+rVV10": {"on_each_member's_sign": {"agree": 2, "disagree": 0}, "on_each_pair's_order": {"agree": 0, "disagree": 0, "too_close_to_tell": 1}, "mean_difference": 0.02, "mean_absolute_difference_as_percent_of_the_mean_size": 11.8, "mean_absolute_difference_in_changes_between_members_as_percent_of_their_mean_size": null}, "RPBE against r²SCAN+rVV10": {"on_each_member's_sign": {"agree": 2, "disagree": 0}, "on_each_pair's_order": {"agree": 0, "disagree": 0, "too_close_to_tell": 1}, "mean_difference": 0.06, "mean_absolute_difference_as_percent_of_the_mean_size": 35.3, "mean_absolute_difference_in_changes_between_members_as_percent_of_their_mean_size": null}}}, {"quantity": "the largest rise on the whole way from the reactants to the products, any desorption included, in eV", "methods_and_checks": ["Plane-wave PAW DFT on slabs in the DFT code, with no zero-point terms. A learned potential proposed the structures, r²SCAN+rVV10 converged them, and any other method is a single point on those. This sort of step missed our check against measurements. Against 3 measured activation energies of hydrides' and HCl's sticking on Si(001) and Ge(001), with zero-point terms added and the lowest of our mechanisms for each, r²SCAN+rVV10 was off by 0.33 eV on average (98% of their mean size), and too low in each. On the same structures the error was 0.26 eV (77%) in HSE06-D3(BJ), 0.21 eV (62%) in rev-vdW-DF2, 0.19 eV (57%) in RPBE. An apparent activation energy of sticking is only a rough measure of the saddle's energy from the gas. RPBE has no dispersion term, so can put a state that dispersion binds, as it does a large adsorbed molecule, far too high. The methods' agreement is therefore also counted without it."], "members": [{"member": "(000-1) with bilayer steps, at an atom of a step's edge and a top atom bonded to it (bare Si and bare C)", "r²SCAN+rVV10": 0.17, "HSE06-D3(BJ)": 0.12, "rev-vdW-DF2": 0.22, "RPBE": 0.37, "ωB97M-V": 0.2}, {"member": "(0001) with bilayer steps, at an atom of a step's edge and a top atom bonded to it (bare C and bare Si)", "note": "Its reaction energy is for the product in which SiH₃ goes to the Si atom and H to the C atom, and its other values are for a path on which SiH₃ goes to the C atom and H to the Si atom.", "r²SCAN+rVV10": 0.17, "HSE06-D3(BJ)": 0.09, "rev-vdW-DF2": 0.19, "RPBE": 0.27, "ωB97M-V": 0.18}], "agreement": {"margin": 0.03, "all methods but RPBE": {"on_each_member's_sign": {"agree": 2, "disagree": 0}, "on_each_pair's_order": {"agree": 0, "disagree": 0, "too_close_to_tell": 1}}, "all methods": {"on_each_member's_sign": {"agree": 2, "disagree": 0}, "on_each_pair's_order": {"agree": 0, "disagree": 0, "too_close_to_tell": 1}}, "HSE06-D3(BJ) against r²SCAN+rVV10": {"on_each_member's_sign": {"agree": 2, "disagree": 0}, "on_each_pair's_order": {"agree": 0, "disagree": 0, "too_close_to_tell": 1}, "mean_difference": -0.065, "mean_absolute_difference_as_percent_of_the_mean_size": 38.2, "mean_absolute_difference_in_changes_between_members_as_percent_of_their_mean_size": null}, "rev-vdW-DF2 against r²SCAN+rVV10": {"on_each_member's_sign": {"agree": 2, "disagree": 0}, "on_each_pair's_order": {"agree": 0, "disagree": 0, "too_close_to_tell": 1}, "mean_difference": 0.035, "mean_absolute_difference_as_percent_of_the_mean_size": 20.6, "mean_absolute_difference_in_changes_between_members_as_percent_of_their_mean_size": null}, "ωB97M-V against r²SCAN+rVV10": {"on_each_member's_sign": {"agree": 2, "disagree": 0}, "on_each_pair's_order": {"agree": 0, "disagree": 0, "too_close_to_tell": 1}, "mean_difference": 0.02, "mean_absolute_difference_as_percent_of_the_mean_size": 11.8, "mean_absolute_difference_in_changes_between_members_as_percent_of_their_mean_size": null}, "RPBE against r²SCAN+rVV10": {"on_each_member's_sign": {"agree": 2, "disagree": 0}, "on_each_pair's_order": {"agree": 0, "disagree": 0, "too_close_to_tell": 1}, "mean_difference": 0.15, "mean_absolute_difference_as_percent_of_the_mean_size": 88.2, "mean_absolute_difference_in_changes_between_members_as_percent_of_their_mean_size": null}}}, {"quantity": "the saddle's energy from the gas, in eV", "methods_and_checks": ["Plane-wave PAW DFT on slabs in the DFT code, with no zero-point terms. A learned potential proposed the structures, r²SCAN+rVV10 converged them, and any other method is a single point on those. This sort of step missed our check against measurements. Against 3 measured activation energies of hydrides' and HCl's sticking on Si(001) and Ge(001), with zero-point terms added and the lowest of our mechanisms for each, r²SCAN+rVV10 was off by 0.33 eV on average (98% of their mean size), and too low in each. On the same structures the error was 0.26 eV (77%) in HSE06-D3(BJ), 0.21 eV (62%) in rev-vdW-DF2, 0.19 eV (57%) in RPBE. An apparent activation energy of sticking is only a rough measure of the saddle's energy from the gas. RPBE has no dispersion term, so can put a state that dispersion binds, as it does a large adsorbed molecule, far too high. The methods' agreement is therefore also counted without it."], "members": [{"member": "(000-1) with bilayer steps, at an atom of a step's edge and a top atom bonded to it (bare Si and bare C)", "r²SCAN+rVV10": -0.18, "HSE06-D3(BJ)": -0.36, "rev-vdW-DF2": -0.11, "RPBE": 0.37, "ωB97M-V": -0.2}, {"member": "(0001) with bilayer steps, at an atom of a step's edge and a top atom bonded to it (bare C and bare Si)", "note": "Its reaction energy is for the product in which SiH₃ goes to the Si atom and H to the C atom, and its other values are for a path on which SiH₃ goes to the C atom and H to the Si atom.", "r²SCAN+rVV10": -0.29, "HSE06-D3(BJ)": -0.47, "rev-vdW-DF2": -0.22, "RPBE": 0.28, "ωB97M-V": -0.31}], "agreement": {"margin": 0.03, "all methods but RPBE": {"on_each_member's_sign": {"agree": 2, "disagree": 0}, "on_each_pair's_order": {"agree": 1, "disagree": 0}}, "all methods": {"on_each_member's_sign": {"agree": 0, "disagree": 2}, "on_each_pair's_order": {"agree": 1, "disagree": 0}}, "HSE06-D3(BJ) against r²SCAN+rVV10": {"on_each_member's_sign": {"agree": 2, "disagree": 0}, "on_each_pair's_order": {"agree": 1, "disagree": 0}, "mean_difference": -0.18, "mean_absolute_difference_as_percent_of_the_mean_size": 76.6, "mean_absolute_difference_in_changes_between_members_as_percent_of_their_mean_size": 0.0}, "rev-vdW-DF2 against r²SCAN+rVV10": {"on_each_member's_sign": {"agree": 2, "disagree": 0}, "on_each_pair's_order": {"agree": 1, "disagree": 0}, "mean_difference": 0.07, "mean_absolute_difference_as_percent_of_the_mean_size": 29.8, "mean_absolute_difference_in_changes_between_members_as_percent_of_their_mean_size": 0.0}, "ωB97M-V against r²SCAN+rVV10": {"on_each_member's_sign": {"agree": 2, "disagree": 0}, "on_each_pair's_order": {"agree": 1, "disagree": 0}, "mean_difference": -0.02, "mean_absolute_difference_as_percent_of_the_mean_size": 8.5, "mean_absolute_difference_in_changes_between_members_as_percent_of_their_mean_size": 0.0}, "RPBE against r²SCAN+rVV10": {"on_each_member's_sign": {"agree": 0, "disagree": 2}, "on_each_pair's_order": {"agree": 1, "disagree": 0}, "mean_difference": 0.56, "mean_absolute_difference_as_percent_of_the_mean_size": 238.3, "mean_absolute_difference_in_changes_between_members_as_percent_of_their_mean_size": 18.2}}}, {"quantity": "the adsorption energy, in eV", "methods_and_checks": ["Plane-wave PAW DFT on slabs in the DFT code, with no zero-point terms. A learned potential proposed the structures, r²SCAN+rVV10 converged them, and any other method is a single point on those. This sort of step missed our check against measurements. Against 3 measured activation energies of hydrides' and HCl's sticking on Si(001) and Ge(001), with zero-point terms added and the lowest of our mechanisms for each, r²SCAN+rVV10 was off by 0.33 eV on average (98% of their mean size), and too low in each. On the same structures the error was 0.26 eV (77%) in HSE06-D3(BJ), 0.21 eV (62%) in rev-vdW-DF2, 0.19 eV (57%) in RPBE. An apparent activation energy of sticking is only a rough measure of the saddle's energy from the gas. RPBE has no dispersion term, so can put a state that dispersion binds, as it does a large adsorbed molecule, far too high. The methods' agreement is therefore also counted without it."], "members": [{"member": "(000-1) with bilayer steps, at an atom of a step's edge and a top atom bonded to it (bare Si and bare C)", "r²SCAN+rVV10": -0.36, "HSE06-D3(BJ)": -0.48, "rev-vdW-DF2": -0.33, "RPBE": 0.18, "ωB97M-V": -0.4}, {"member": "(0001) with bilayer steps, at an atom of a step's edge and a top atom bonded to it (bare C and bare Si)", "note": "Its reaction energy is for the product in which SiH₃ goes to the Si atom and H to the C atom, and its other values are for a path on which SiH₃ goes to the C atom and H to the Si atom.", "r²SCAN+rVV10": -0.47, "HSE06-D3(BJ)": -0.57, "rev-vdW-DF2": -0.42, "RPBE": 0.01, "ωB97M-V": -0.49}], "agreement": {"margin": 0.03, "all methods but RPBE": {"on_each_member's_sign": {"agree": 2, "disagree": 0}, "on_each_pair's_order": {"agree": 1, "disagree": 0}}, "all methods": {"on_each_member's_sign": {"agree": 0, "disagree": 1, "too_close_to_tell": 1}, "on_each_pair's_order": {"agree": 1, "disagree": 0}}, "HSE06-D3(BJ) against r²SCAN+rVV10": {"on_each_member's_sign": {"agree": 2, "disagree": 0}, "on_each_pair's_order": {"agree": 1, "disagree": 0}, "mean_difference": -0.11, "mean_absolute_difference_as_percent_of_the_mean_size": 26.5, "mean_absolute_difference_in_changes_between_members_as_percent_of_their_mean_size": 18.2}, "rev-vdW-DF2 against r²SCAN+rVV10": {"on_each_member's_sign": {"agree": 2, "disagree": 0}, "on_each_pair's_order": {"agree": 1, "disagree": 0}, "mean_difference": 0.04, "mean_absolute_difference_as_percent_of_the_mean_size": 9.6, "mean_absolute_difference_in_changes_between_members_as_percent_of_their_mean_size": 18.2}, "ωB97M-V against r²SCAN+rVV10": {"on_each_member's_sign": {"agree": 2, "disagree": 0}, "on_each_pair's_order": {"agree": 1, "disagree": 0}, "mean_difference": -0.03, "mean_absolute_difference_as_percent_of_the_mean_size": 7.2, "mean_absolute_difference_in_changes_between_members_as_percent_of_their_mean_size": 18.2}, "RPBE against r²SCAN+rVV10": {"on_each_member's_sign": {"agree": 0, "disagree": 1, "too_close_to_tell": 1}, "on_each_pair's_order": {"agree": 1, "disagree": 0}, "mean_difference": 0.51, "mean_absolute_difference_as_percent_of_the_mean_size": 122.9, "mean_absolute_difference_in_changes_between_members_as_percent_of_their_mean_size": 54.5}}}, {"quantity": "the reaction energy, in eV", "methods_and_checks": ["Plane-wave PAW DFT on slabs in the DFT code, with no zero-point terms. A learned potential proposed the structures, r²SCAN+rVV10 converged them, and any other method is a single point on those. This sort of step missed our check against measurements. Against 3 measured activation energies of hydrides' and HCl's sticking on Si(001) and Ge(001), with zero-point terms added and the lowest of our mechanisms for each, r²SCAN+rVV10 was off by 0.33 eV on average (98% of their mean size), and too low in each. On the same structures the error was 0.26 eV (77%) in HSE06-D3(BJ), 0.21 eV (62%) in rev-vdW-DF2, 0.19 eV (57%) in RPBE. An apparent activation energy of sticking is only a rough measure of the saddle's energy from the gas. RPBE has no dispersion term, so can put a state that dispersion binds, as it does a large adsorbed molecule, far too high. The methods' agreement is therefore also counted without it."], "members": [{"member": "(000-1) with bilayer steps, at an atom of a step's edge and a top atom bonded to it (bare Si and bare C)", "r²SCAN+rVV10": -3.11, "HSE06-D3(BJ)": -3.3, "rev-vdW-DF2": -2.94, "RPBE": -2.31, "ωB97M-V": -3.26}, {"member": "(0001) with bilayer steps, at an atom of a step's edge and a top atom bonded to it (bare C and bare Si)", "note": "Its reaction energy is for the product in which SiH₃ goes to the Si atom and H to the C atom, and its other values are for a path on which SiH₃ goes to the C atom and H to the Si atom.", "r²SCAN+rVV10": -2.89, "HSE06-D3(BJ)": -3.1, "rev-vdW-DF2": -2.75, "RPBE": -2.28, "ωB97M-V": -2.94}], "agreement": {"margin": 0.03, "all methods but RPBE": {"on_each_member's_sign": {"agree": 2, "disagree": 0}, "on_each_pair's_order": {"agree": 1, "disagree": 0}}, "all methods": {"on_each_member's_sign": {"agree": 2, "disagree": 0}, "on_each_pair's_order": {"agree": 0, "disagree": 0, "too_close_to_tell": 1}}, "HSE06-D3(BJ) against r²SCAN+rVV10": {"on_each_member's_sign": {"agree": 2, "disagree": 0}, "on_each_pair's_order": {"agree": 1, "disagree": 0}, "mean_difference": -0.2, "mean_absolute_difference_as_percent_of_the_mean_size": 6.7, "mean_absolute_difference_in_changes_between_members_as_percent_of_their_mean_size": 9.1}, "rev-vdW-DF2 against r²SCAN+rVV10": {"on_each_member's_sign": {"agree": 2, "disagree": 0}, "on_each_pair's_order": {"agree": 1, "disagree": 0}, "mean_difference": 0.155, "mean_absolute_difference_as_percent_of_the_mean_size": 5.2, "mean_absolute_difference_in_changes_between_members_as_percent_of_their_mean_size": 13.6}, "ωB97M-V against r²SCAN+rVV10": {"on_each_member's_sign": {"agree": 2, "disagree": 0}, "on_each_pair's_order": {"agree": 1, "disagree": 0}, "mean_difference": -0.1, "mean_absolute_difference_as_percent_of_the_mean_size": 3.3, "mean_absolute_difference_in_changes_between_members_as_percent_of_their_mean_size": 45.5}, "RPBE against r²SCAN+rVV10": {"on_each_member's_sign": {"agree": 2, "disagree": 0}, "on_each_pair's_order": {"agree": 0, "disagree": 0, "too_close_to_tell": 1}, "mean_difference": 0.705, "mean_absolute_difference_as_percent_of_the_mean_size": 23.5, "mean_absolute_difference_in_changes_between_members_as_percent_of_their_mean_size": 86.4}}}]}